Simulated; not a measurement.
{"formula": "CaLa6Mg", "space_group": "C2/m", "property": "Bader charges", "method": {"name": "r²SCAN, with Bader's analysis of the density", "program": "our DFT code", "known_error": "In our tests on over 100 crystals, our DFT code's and VASP's mean charges of an element differed by 0.01 e in the median, and by about 0.3 e at most, in perchlorates, where our DFT code's match a calculation with all the electrons."}, "notes": ["Sites are numbered by element in the order of the structure's list, and are given only where an element's atoms differ by 0.05 e or more.", "A Bader charge is not an oxidation state: in a salt it's usually smaller, and in an alloy it also counts how the atoms share the space.", "Our own script averages the atoms' charges, and gives any maximum of the density on a bond between two like atoms of a non-metal or metalloid to those atoms."], "caution": "Some of these results are doubtful; see the notes after them.", "values": {"mean_charges_e": null}, "structure": {"cell": {"a": 11.85, "b": 5.222, "c": 10.484, "beta": 116}, "sites": [["Ca", "2a", 0, 0, 0], ["La", "4i", 0.2471, 0, 0.8638], ["La", "4i", 0.2497, 0, 0.3835], ["La", "4i", 0.4935, 0, 0.2577], ["Mg", "2c", 0, 0, 0.5]], "relaxed_in": "r²SCAN", "starting_structure": "a calculated one from the Alexandria database"}, "ground_state": {"method": "r²SCAN", "program": "our DFT code", "energy_above_hull_meV_per_atom": 65, "magnetic_order": "antiferromagnetic"}, "notes_on_the_results": {"notes": ["A run for this analysis departs from the ground state's: a moment differs by 0.19 μB. So one of the two isn't converged, or they are in different states. For that reason its figures, which follow, don't count as the crystal's values.", "Bader charges, in e, as each element's mean: Ca +1.03, La −0.09 and Mg −0.51.", "Where an element's atoms differ, their charges by site are: La1 −0.16, La2 +0.04 and La3 −0.14.", "The atoms' regions have mean volumes, in Å³, of: Ca 19.0, La 40.3 and Mg 30.5.", "The remaining notes are on the crystal's structure and ground state.", "DFT often gives a metal weak moments that the real one lacks, so this one's may not be real.", "In its magnetic order, a distortion shifts atoms by up to 0.01 Å, which is averaged out in the structure that is given."]}, "run_times": {"this_property": ["Our DFT code, r²SCAN single point with Bader charges, 2 runs (16 atoms, 200 k-points, spin-polarised): 7.9 to 16 min each on 16 vCPUs (AMD EPYC)."]}}